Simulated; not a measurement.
{"formula": "C20H14O2", "space_group": "P-1", "property": "self-trapping of a carrier as a small polaron", "of": {"carrier": "electron"}, "method": {"name": "r²SCAN+rVV10 supercell at one k-point, searched from several distortions in PBEsol, with the carrier's self-interaction avoided by taking its energy from an orbital of the distorted, neutral cell and its forces from a run with a twentieth of it, and corrected for the cell's size", "program": "VASP 6.6.1, with our DFT code for the permittivities, and pydefect 0.10.1 for the correction", "known_error": "In 34 cases in oxides and halides, of which only three were free holes, it agreed with measurement on whether a carrier traps itself."}, "notes": ["The remaining notes are on the crystal's structure and ground state.", "In a crystal of molecules, the gap in r²SCAN+rVV10 was typically 35 to 45% narrower than by G₀W₀ in our tests."], "caution": "Some of these results are doubtful; see the notes after them.", "values": {"trapping_energy_eV": null}, "structure": {"cell": {"a": 6.359, "b": 7.184, "c": 8.686, "alpha": 68.93, "beta": 82.37, "gamma": 63.92}, "sites": [["C", "2i", 0.0099, 0.1834, 0.1372], ["C", "2i", 0.0321, 0.2068, 0.2852], ["C", "2i", 0.1636, 0.213, 0.0104], ["C", "2i", 0.2087, 0.262, 0.3074], ["C", "2i", 0.2454, 0.2656, 0.4713], ["C", "2i", 0.3407, 0.2658, 0.0328], ["C", "2i", 0.3538, 0.589, 0.3617], ["C", "2i", 0.363, 0.2909, 0.1799], ["C", "2i", 0.3753, 0.3898, 0.4825], ["C", "2i", 0.4787, 0.6972, 0.3788], ["H", "2i", 0.0836, 0.8211, 0.6144], ["H", "2i", 0.1258, 0.862, 0.878], ["H", "2i", 0.1479, 0.1945, 0.8943], ["H", "2i", 0.2342, 0.6616, 0.2568], ["H", "2i", 0.4621, 0.2867, 0.9354], ["H", "2i", 0.463, 0.8519, 0.2863], ["H", "2i", 0.5051, 0.326, 0.1981], ["O", "2i", 0.1784, 0.1618, 0.5972]], "relaxed_in": "r²SCAN+rVV10", "starting_structure": "a measured one from the Crystallography Open Database"}, "ground_state": {"method": "r²SCAN+rVV10", "program": "our DFT code", "energy_above_hull_meV_per_atom": 198, "magnetic_order": "none"}, "notes_on_the_results": {"notes": ["The supercell has 108 atoms, and its images lie 9.9 Å apart. In that cell, at one mean-value k-point, away from Γ, VASP relaxed three starting distortions with PBEsol, and then with r²SCAN+rVV10 the lowest that stayed localised. In r²SCAN+rVV10, at that k-point, the undistorted cell's lowest empty orbital is 69% on C and 31% on O, counting only what lies within spheres about the atoms, which would miss much of it if it is s-like. The electron's level is the energy of the lowest empty orbital of the distorted, neutral cell.", "The numbers below aren't settled, and the electron may not be trapped at all, since it is spread over many atoms, and bound only by the correction for the cell's size.", "A localised electron gains only 0.03 eV over a free one at the conduction-band bottom, which is too little to tell whether it traps itself. Its level lies 0.28 eV below that edge, and the distortion costs 0.25 eV of that. But little of this electron lies on any one atom. Beside defects, such electrons came out up to 1 eV deeper than in HSE06, so it may really be free.", "14% of its orbital is on one O, with 14% on another O and 36% in all on four C, up to 5.1 Å away. The first O's bond to C, of 1.23 Å, lengthens by 0.03 Å.", "These energies already include pydefect's correction for the cell's small size, mostly for the ions' polarisation beyond it. It lowers the electron's energy by 0.05 eV and deepens its level by 0.11 eV, but those parts depend on the supercell, and only the totals belong to the crystal. The correction uses a high-frequency permittivity of 2.3 to 3.9 by axis, and a static permittivity of 2.8 to 4.4 by axis.", "Hopping barrier: not settled, since the carrier's equivalent sites lie too far apart for this cell.", "The remaining notes are on the crystal's structure and ground state.", "Its volume ends 9% smaller than in the measured structure from which it began. The calculation leaves out thermal and zero-point expansion."]}, "run_times": {"this_property": ["Our DFT code, r²SCAN single point, 2 runs (36 atoms): 6 s (32 k-points) and 9 s (120 k-points) on 16 vCPUs (AMD EPYC).", "Our DFT code, r²SCAN single point with band energies, 3 runs (36 atoms, 32 k-points): from 8 s (bands at 38 k-points) to 12 s (bands at 118 k-points) on 16 vCPUs (AMD EPYC), summing to 28 s.", "Our DFT code, r²SCAN DFPT Γ-point phonons, permittivity and Born charges with their ground state (36 atoms, 60 k-points, further k-points of its own for the field's response): 89 s on 16 vCPUs (AMD EPYC).", "pydefect, finite-size charge corrections, 4 runs: 3 to 7 s each on 4 vCPUs, summing to 21 s."]}}